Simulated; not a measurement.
{"formula": "CsKLi2Te2", "space_group": "P4mm", "property": "effective masses", "method": {"name": "r²SCAN+rVV10 without spin–orbit coupling or phonons, as the bare bands' conductivity masses, averaged over each edge's carriers at 300 K", "program": "The DFT code and BoltzTraP2 26.3.1", "known_error": "In our tests against HSE06 with spin–orbit coupling, r²SCAN's mean masses were 8% off for the electrons of 12 semiconductors and 13% off for the holes of nine, which were mostly too light."}, "notes": ["A carrier's mass is the harmonic mean over directions.", "The distance to the next band is the least at one k-point, among the states within 0.1 eV of the edge.", "Spin–orbit coupling on its heavy atoms can change the masses markedly.", "Spin–orbit coupling splits a degenerate valence top, and can make the holes' density-of-states mass lighter.", "The remaining notes are on the crystal's structure and ground state.", "The gap in r²SCAN+rVV10 is typically 20 to 30% too narrow, by our tests.", "With spin–orbit coupling a gap in r²SCAN+rVV10 is usually too narrow, so it needn't be nearer the real one than the gap without."], "structure": {"cell": {"a": 4.912, "c": 8.124}, "sites": [["Cs", "1a", 0, 0, 0], ["K", "1b", 0.5, 0.5, 0.338], ["Li", "2c", 0.5, 0, 0.6498], ["Te", "1a", 0, 0, 0.4625], ["Te", "1b", 0.5, 0.5, 0.8275]], "relaxed_in": "r²SCAN+rVV10", "starting_structure": "a calculated one from the Open Quantum Materials Database"}, "values": {"electron_mass_mₑ": 0.3, "electron_masses_by_direction_mₑ": {"in the ab plane": 0.32, "along c": 0.27}, "electron_density_of_states_mass_mₑ": 0.29, "effective_density_of_conduction_states_at_300_K_per_cm3": 4e+18, "conduction_bottom_at": "Γ", "distance_to_the_next_conduction_band_eV": 0.32, "hole_mass_mₑ": 1.1, "hole_masses_by_direction_mₑ": {"in the ab plane": 0.78, "along c": 5.6}, "hole_density_of_states_mass_mₑ": 2.2, "effective_density_of_valence_states_at_300_K_per_cm3": 8.4e+19, "valence_top_at": "Z", "distance_to_the_next_valence_band_eV": 0.0}, "ground_state": {"method": "r²SCAN+rVV10", "program": "dft", "energy_above_hull_meV_per_atom": 18, "magnetic_order": "none"}, "notes_on_the_results": {"notes": ["Two bands meet at the valence top, to within 5 meV."]}, "run_times": {"this_property": ["r²SCAN+rVV10 single point with band energies, 2 runs (6 atoms, 75 k-points): 8 s (bands at 1 k-point) and 14 s (bands at 40 k-points) on 4 vCPUs (Intel Xeon).", "r²SCAN+rVV10 single point with band energies, 5 runs (6 atoms, 75 k-points): from 4 s (bands at 145 k-points) to 11 s (bands at 320 k-points) on 16 vCPUs (Intel Xeon), summing to 37 s.", "BoltzTraP2, band interpolation and Boltzmann transport (6 atoms, 5 bands, 533 irreducible k-points): 12 s on 4 vCPUs (Intel Xeon).", "Together these used 12 vCPU-minutes."]}}